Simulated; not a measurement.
{"formula": "LaMgIn2", "space_group": "Fm-3m", "property": "orbital make-up of the electronic states", "method": {"name": "r²SCAN, with Löwdin's projections of the states", "program": "our DFT code", "known_error": "In our tests on 61 crystals, our DFT code and VASP agreed within 0.05 eV on a centre and 1 point on a share nine times in ten, but another choice of orbitals often changes a share by 10 to 60% of itself, and typically moves a centre by 0.1 eV, or by 0.3 for an early metal's d and 0.7 for a metal's p."}, "notes": ["Our DFT code projects the states on free atoms' orbitals, made orthogonal by Löwdin's method, and our own script averages over energy, so counts and shares are approximate.", "A shell's centre is the mean energy of the middle 80% of its filled states, over all its element's atoms, and its marks are the means around their 10% and 90% points. Its count includes its share of the bonds, so a formally empty shell has one too.", "Energies are from the Fermi level, and states are counted down to −12 eV, or −17 for La 5d, In 5s and In 5p. A shell may have gaps between its marks, so its centre is a mean and needn't be a level. Weight in a distant band can pull a mark far out, and the centre too.", "Densities of states are of both spins, and are converged to about 5%, except beside narrow peaks and in dips. Those at the Fermi level are averaged over about 0.1 eV, so beside a steep edge they take in its tail.", "The rest of the states lies in shells that aren't named, such as most elements' outer s, or in no orbital, as between the atoms. Most metals' empty p shells aren't projected on, so their neighbours' counts and shares take in part of that weight.", "The d shell of La is wide enough to take in part of the neighbours' states, so its weight in the filled states and at the Fermi level can be too high.", "The f shell of La is empty in the free atom, so its count is mixed in from other states, and its weight in the filled states and at the Fermi level depends much on the projection.", "These states are calculated without spin–orbit coupling, which would split In 5p."], "caution": "The crystal's structure or ground state is in some doubt; see the notes after the results.", "values": {"filled_shells": {"La 5d": {"electrons_per_atom": 2.5, "centre_eV": -2.64, "lower_mark_eV": -5.7, "upper_mark_eV": -0.5}, "La 4f": {"electrons_per_atom": 0.2, "centre_eV": -0.92, "lower_mark_eV": -3.0, "upper_mark_eV": -0.1}, "In 5s": {"electrons_per_atom": 1.3, "centre_eV": -5.54, "lower_mark_eV": -7.1, "upper_mark_eV": -2.2}, "In 5p": {"electrons_per_atom": 2.2, "centre_eV": -2.23, "lower_mark_eV": -5.3, "upper_mark_eV": -0.5}}, "states_at_the_fermi_level_per_eV_per_atom": 0.5, "mean_states_per_eV_per_atom_in_ranges_from_the_fermi_level": {"−1.5 to 0 eV": 0.42, "−0.3 to 0 eV": 0.56, "0 to 0.3 eV": 0.52, "0 to 1.5 eV": 0.79}, "shares_at_the_fermi_level_percent": {"In 5p": 45, "La 5d": 28, "La 4f": 10, "In 5s": 8, "the rest": 9}, "states_at_the_fermi_level_per_eV_per_atom_of_its_element": {"La 5d": 0.56, "La 4f": 0.19, "In 5s": 0.079, "In 5p": 0.45}}, "structure": {"cell": {"a": 7.545}, "sites": [["La", "4a", 0, 0, 0], ["Mg", "4b", 0.5, 0.5, 0.5], ["In", "8c", 0.25, 0.25, 0.25]], "relaxed_in": "r²SCAN", "starting_structure": "a calculated one from the Alexandria database"}, "ground_state": {"method": "r²SCAN", "program": "our DFT code", "energy_above_hull_meV_per_atom": 91, "magnetic_order": "none"}, "notes_on_the_results": {"notes": ["Within 1.5 eV of the Fermi level the density of states, per eV and atom and averaged over about 0.1 eV, is highest (1.63) at the upper end of that range. Within 1.5 eV of the Fermi level it is lowest (0.18) at −0.55 eV.", "The remaining notes are on the crystal's structure and ground state.", "Another structure of this formula, one from Alexandria in space group P4/mmm, lies 55 meV per atom below the crystal."]}, "run_times": {"this_property": ["Our DFT code, r²SCAN single point with density of states (4 atoms, 8×8×8 k-mesh, 15×15×15 k-mesh for the density of states): 10 s on 4 vCPUs (Intel Xeon)."]}}